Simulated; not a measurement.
{"property": "adsorption energy", "adsorbate": "Cl2", "adsorbate_name": "chlorine", "adsorbate_formula": "Cl2", "surface": "TiN(111), with a full layer of NH in the places of the next N", "series": ["Adsorption of the halogens on TiN(111), with a full layer of NH in the places of the next N, changing the halogen", "Adsorption of chlorinating gases on TiN(111), with a full layer of NH in the places of the next N, changing the gas", "Adsorption of Cl2 on NHx-ended nitrides, changing the nitride", "Adsorption of Cl2 on TiN(111), changing how the surface is ended"], "definition": "The energy of the slab with one adsorbate, less those of the relaxed clean slab and the free adsorbate, so that a negative one means binding. It has no zero-point, thermal or spin–orbit term.", "method": "Plane-wave PAW DFT, with a dipole correction and Gaussian smearing of 0.2 eV, extrapolated to none. r²SCAN+rVV10 relaxed the slabs at a cutoff of 570 eV with a shifted 2×2 mesh, and their energies are single points with a shifted 3×3 mesh. rev-vdW-DF2, vdW-DF2 and RPBE each relaxed the lowest structure and its references again, with no search of its own (so a looser form may be lower in it) and with the slab scaled to its own lattice, at 510 eV (570 for vdW-DF2). The free adsorbate is in a box, at Γ with 0.01 eV of smearing. The DFT code's cutoffs are the middle of a smooth edge, and its single points have its search for lower electronic states. The slab's runs have no spin.", "slab": "The slab was cut from the bulk crystal, with 7 atomic layers, of which 4 are Ti. The lowest 3 are held at the bulk's places. A held layer of O covers its back. Its cell has 48 Ti, 48 N, 12 H and 12 O, and one adsorbate on one side, which is 1.08 per nm².", "search": "The learned potential PET-MAD with D3 and another learned potential proposed poses from 208 starts and 24 further moves. DFT took a few steps in 13 trials, and went on to relax 8. The search was for the whole molecule, and didn't look for its reactions, whose products may lie much lower. Starts were put in contact, so a barrier may lie between the gas and a structure here.", "known_errors": "This sort of face wasn't checked against measurements. On others r²SCAN+rVV10 mostly bound small adsorbates too strongly, with mean errors of 23% for atoms, radicals and CO on bare metals, 31% for other molecules there and 41% on bare conducting compounds. Against the RPA on its own structures, on Cu, Ru, Mo and TiN, r²SCAN+rVV10 bound molecules more strongly by 0.42 eV on average (44%, in 38 cases), and atoms and radicals by 0.45 eV (12%, in 17). rev-vdW-DF2 did so by 21% and 13%. In 70 random cases, two searches that were at least as thorough as this one differed by over 0.05 eV in five (by up to 1.2 eV, or about 50%), and in a sixth only one of them found a minimum with the molecule whole. So a lower structure is missed in a few per cent or more. In 25 cases, 1.3 to 2 times the area moved the energy by 0.02 eV on average (1%), and 0.19 at most. On ten metallic faces two more held layers moved CO's and O's energies by 0.06 eV on average (2%), and by 0.13 at most.", "notes": ["The full, ordered layer is an idealised ending."], "outcome": "No start stayed whole when DFT relaxed it, even one that began with no bond to the surface, so there is no value for the whole adsorbate. The rest is for the lowest product of those starts or of the same at other sites, which needn't be the lowest that there is.", "energy_of_that_product_eV": {"r²SCAN+rVV10": -3.44, "rev-vdW-DF2": -2.82, "vdW-DF2": -3.64, "RPBE": -2.61}, "agreement": "The 4 functionals agree on the sign. They span 1.03 eV, or 30% of r²SCAN+rVV10's value.", "in_r²SCAN+rVV10": {"geometry": {"about": "A bond here is a distance within 0.4 Å of the sum of two covalent radii, or 0.3 Å with H.", "binding": "It is split into 2 × Cl (bonded to the surface's Ti). Within the adsorbate 1 Cl–Cl bond opened. Within the slab 3 Ti–N bonds opened.", "bonds_to_the_surface": {"adsorbate Cl to surface Ti (which had 6 N among its neighbours)": {"ang": [2.38, 2.38], "bond_index_ICOBI": [0.65, 0.65]}}, "hydrogen_bonds_ang": [{"surface N–H···Cl": 2.45}, {"surface N–H···Cl": 2.47}], "height_of_its_lowest_Cl_over_the_outermost_N_ang": 2.7, "largest_move_in_the_slab_but_for_H_ang": {"Ti": 2.04}, "shortest_distance_to_its_periodic_images_ang": 7.76}, "rVV10's_term_within_the_whole_eV": -0.11, "bader_charges_e": {"net_on_the_adsorbate's_atoms": -1.35, "at_its_closest_bonds_before_and_after": {"adsorbate Cl": [0.0, -0.68], "surface Ti (which had 6 N among its neighbours)": [2.0, 2.13]}}, "dipole_of_the_free_adsorbate_debye": 0.0, "work_function_clean_and_covered_eV": [2.49, 4.81], "d_band_centre_of_the_clean_site_from_the_fermi_level_eV": {"Ti": 1.08}, "other_relaxed_structures": [{"binding": "It is split into 2 × Cl (with no bond to the surface). Within the adsorbate 1 Cl–Cl bond opened.", "energy_from_the_same_zero_eV": -2.63}], "structure": {"about": "In Å, from the slab's nearest atom, with z along the outward normal.", "cell_ang": [[10.347, 0.0, 0.0], [-5.174, 8.961, 0.0], [0.0, 0.0, 27.0]], "adsorbate": ["Cl -1.53 -0.52 1.75", "Cl 1.21 1.07 1.75"], "nearest_atoms_of_the_slab": ["Ti 0.00 0.00 0.00", "H 1.74 2.73 0.02", "H 2.44 -0.08 -0.04", "H -1.15 -2.15 -0.05", "H -3.25 -0.15 0.02", "N 1.81 -0.15 -0.85", "N -0.78 -1.64 -0.86", "H -1.17 2.02 0.01", "N -0.86 1.48 -0.80", "N 1.79 2.88 -0.99", "N -3.39 -0.12 -0.99", "H 4.30 1.44 0.03", "H -3.42 -3.02 0.03", "N -1.70 -0.12 -3.31", "N 0.95 -1.66 -3.31", "N 0.94 1.41 -3.31"]}}, "as_the_other_functionals_relaxed_it": {"rev-vdW-DF2": {"lattice_longer_by_percent": 0.1, "bond_from_its_Cl_to_Ti_ang": 2.39}, "vdW-DF2": {"lattice_longer_by_percent": 2.5, "bond_from_its_Cl_to_Ti_ang": 2.42}, "RPBE": {"lattice_longer_by_percent": 1.2, "bond_from_its_Cl_to_Ti_ang": 2.41}}, "orbital_levels_from_the_vacuum_eV": {"about": "An empty level within 1.2 eV of the vacuum is left out.", "r²SCAN+rVV10": {"free_adsorbate": {"highest_filled": -7.58, "lowest_empty": -4.12}}}, "runs_below": "They are those on the slab with its adsorbate, and any that ran out of memory. The references' had like inputs, and are left out with their warnings. The first steps were stopped after six on purpose, which the DFT code can call a failure.", "run_times": ["relaxations with a learned potential, and not DFT (122 atoms): 12 s on one shared H100.", "search for poses with the learned potential PET-MAD-S 1.6.0 and D3 (122 atoms): 775 s on 16 vCPUs (AMD EPYC).", "r²SCAN+rVV10 first steps from several poses in the DFT code, 4 runs (122 atoms): 240 to 980 s each on 8 vCPUs (AMD EPYC).", "r²SCAN+rVV10 relaxation, 8 runs (122 atoms): 165 to 1,081 s each on 8 vCPUs (AMD EPYC, Intel Xeon).", "r²SCAN+rVV10 single point, 2 runs (122 atoms): 365 to 556 s each on 8 vCPUs (AMD EPYC).", "rev-vdW-DF2 relaxation (122 atoms): 118 s on 8 vCPUs (AMD EPYC).", "rev-vdW-DF2 single point (122 atoms): 102 s on 8 vCPUs (AMD EPYC).", "vdW-DF2 relaxation (122 atoms): 214 s on 8 vCPUs (AMD EPYC).", "vdW-DF2 single point (122 atoms): 163 s on 8 vCPUs (AMD EPYC).", "RPBE relaxation (122 atoms): 111 s on 8 vCPUs (AMD EPYC).", "RPBE single point (122 atoms): 89 s on 8 vCPUs (AMD EPYC)."]}